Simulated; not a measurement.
{"film": "Al3Ti", "face": "Al₃Ti(110)", "precursor": "TiF4", "co_reactants": ["Al(CH3CH(CH2)CH3)3"], "abbreviations": {"CH3CH(CH2)CH3": "isobutyl, C4H9"}, "about": "A calculated cycle of thermal atomic layer deposition (ALD), in growth on one face of the film itself, so it says nothing of nucleation on another material. Its values are calculated, and use a measurement only where they say so. The precursor and the process may never have been tried, and volatility wasn't calculated. * marks an adsorbed species, (g) a gas and (s) a solid. Formulas show which atoms are joined, and no multiple bonds.", "caveat": "In rev-vdW-DF2's tests of this slab with Cl, CO and an adatom, a finer k-mesh than the energies' moved an energy of adsorption by up to 0.03 eV (1.9%), a wider cell (where the site was the same) by 0.007 eV (0.5%), and more held layers by 0.07 eV (4.5%), where the percentages are of those energies' mean size.", "series": ["Thermal ALD on Al₃Ti(110) with Al(CH3CH(CH2)CH3)3, in which the metal's precursor changes", "Thermal ALD on Al₃Ti(110) from TiF4, in which the co-reactant changes", "Thermal ALD from TiF4 and Al(CH3CH(CH2)CH3)3, in which the film or its face changes"], "conditions": "TiF4 at 10 Pa for 2 s, then Al(CH3CH(CH2)CH3)3 at 100 Pa for 10 s, each followed by 5 s in vacuum.", "method": {"slab": "The slab was cut from the crystal at rev-vdW-DF2's lattice (a = 3.833, c = 8.610 Å), and is 8.1 Å thick, with its lowest 57% of atoms held and Al outermost. In rev-vdW-DF2 it had the lowest surface energy of 23 endings of 9 low-index faces that aren't polar, each in its smallest cell, at chemical potentials midway between those of the film's equilibria with its two neighbouring solids.", "dft": "Plane-wave PAW DFT in our DFT code. Each adsorbed fragment and each step was calculated alone on a slab about 11 to 14 Å wide. Learned potentials proposed poses and paths, and rev-vdW-DF2 gave the structures and the adsorbates' harmonic vibrations. r²SCAN+rVV10, optB88-vdW and RPBE are single points on those. optB88-vdW is close kin to rev-vdW-DF2, so their agreement shows little. RPBE has no dispersion, and can leave a molecule unbound on those structures, which acts as a false barrier to its landing, so its kinetics means little for bulky precursors.", "network": "The steps were listed by rule: the loss of each ligand, the scissions of small fragments, chosen transfers of H and of ligands, and the ways to volatile products. A step outside that list may be faster. A metal complex or silane that any of our cycles doses is taken only in the pose in which it lands, even where a step makes it on the face. Some have a form that is lower by 0.2 to about 2 eV, so such a step can be far too slow. A larger ligand breaks down only by the one or two routes that a rough search with the learned potential PET-MAD found easiest, and takes H in one order. That choice matters: for one Ru precursor, adding other cycles' carbon fragments cut the growth 7 to 600 times, and the precursor's own deposition thousands of times. The co-reactant by itself runs on all this cycle's steps, which depend on the precursor's ligands, so its own deposit, and whether growth counts as self-limited, can differ greatly between cycles on one face.", "rates": "Harmonic transition-state theory, on the adsorbates' own modes less a saddle's lowest, with those under 50 cm⁻¹ raised to that, and ideal gases with their full entropy. There's no tunnelling, and equivalent paths count once. Diffusion and a molecule's landing in its adsorbed state are assumed to have no barrier. An atom joins or leaves a solid, with no barrier, as a bare adatom. On a flat face a lone one usually lies well above the solid, so the last ligand may leave more easily at a real step or island. A metal atom can also do so with one of the face's O, as at a kink, and in a further run with one halogen. Either can give etching, which may or may not be real. Where DFT's layers of a compound film's own elements, or of Al or Zn, gather into islands, atoms also pass straight between those and the solids, which can speed etching as well as growth, though a step's values are a lone adatom's. Other atoms first have to leave theirs.", "simulation": "Our own mean-field rate equations, with 15 sites a nm² and nothing fitted to measurements, ran from the clean face for up to 100 cycles. Residues can go on building up for thousands, so even a growth that isn't marked as still changing may later fall, or stop. By-products never return, one with a metal, Si or B but no C or H leaves no faster than its vapour pressure in that functional allows (where it isn't also a reactant, and the calculated solids and 100 Pa of O2 can make it up; RPBE's is often many powers of ten above the others', and can give false etching), and the face keeps its structure. In a cycle, residues stay on top and block the face, and a solid that their chemical potentials favour is only noted. The precursor was also run by itself, on the steps that all its cycles on this face share, and once more with its metal's carbides, nitrides, oxides and phosphides free to grow and one atomic layer of the film within reach. Any carbon of its own can also become graphite, with no barrier, in a third such run, and in no other. In those three its own O, and its N except on a nitride, are crowded as its other fragments are. No other solid has a surface of its own, so the model can miss the growth of an oxide that ends a real window. The cycles ended sooner only where they repeated exactly, or were very slow to integrate. Any others are marked as still changing if their deposit varied by over 5% plus 0.005 atoms a nm² in the last 30, unless they swing. A swing's mean can depend on the time steps. The metal and each calculated compound of the film's two elements can grow, with no barrier to nucleation or to mixing, though a bare metal atom reaches a compound only through its pure solid, and one atomic layer of the earlier film can react in each cycle, or in the whole of a reactant's run by itself. Many windows rest on that depth. Bare foreign adatoms that are under 1e-20 a site name no solid, unless the face also holds islands of them, or bare carbon chains.", "crowding": "A fragment's binding weakens as in DFT's layers of it, or of one with the same two or more atoms other than H, and steeply beyond the densest, which a small cell can make too sharp for a large ligand. Any other, and NH3, is raised by the layer's spreading pressure times its van der Waals footprint, and if it's volatile by at most its binding. Any attraction in DFT's layers is left out, unless single atoms gather into islands. A gas with a calculated vapour pressure counts as volatile above 1e-4 Pa, a sharp switch that can itself start or stop the growth. Only this cycle's own layers lend their curves, so another cycle on this face may crowd the same fragment differently. A molecule that may lie on top of the layer takes almost no room, so one that evaporates slowly can pile up past a layer. A metal complex's saddle is raised as its reactants are, and any other by the mean of its two sides. There are no hydrogen bonds between unlike species, so NH3 and H2O are hindered too much. In 5678 of our rev-vdW-DF2 calculations of a fragment or a saddle in a layer of another, made after this rule was chosen, the mean rise was 0.52 eV, and 0.80 eV by this rule, whose mean error was 0.50 eV (77% of the rises' mean size). 40% of those layers were of O, CO, Cl or F, and 75% on pure metals. A full layer can jam, since a step's products need their whole size in it, which can give a false lack of growth. Growth can be very sensitive to those sizes: making one residue 7% smaller cut one cycle's a hundredfold, and giving fragments that differ only in H their own sizes, in place of one, moved some onsets by over 200 K, in several functionals alike. The model also assumes that H crowds only H, that bare metal atoms crowd only each other, that a co-reactant's own O, N, halogen, Si, B, Al or Zn species crowd only each other (but for O beside a halide or oxide precursor), and that all the rest crowd each other. In DFT's layers those groups do crowd each other. The assumption stands in for a real layer's defects and for reactions on top of it, so the groups' amounts can add up to more than a real face holds. One further run has a single group. Where a layer was calculated in two cells, and its lone fragment binds more strongly in the wider one than in the narrower, that gain is left out, as is any smaller repulsion."}, "checks_against_measurements": ["This model missed our pass mark against published processes (70% of each outcome right, and temperatures within 50 K, better than guessing their median and 75% in order). So did an earlier version, whose cases guided its changes. It ran at its own doses, on flat faces, and is fitted to no case, but wasn't built blind to any. Growth counted, self-limited or not, at any temperature that the paper tried, unless one foreign solid stayed favoured. The figures are rev-vdW-DF2's. Its new cases are too few for a pass. Of 6 processes that grew the metal, it grew it in 3, but all of those are just old cases with one more dose. In 6 that grew an oxide or a nitride, it grew no metal, but nothing else either. For 7 precursors, its temperatures of decomposition were a mean 219 K from the published ones (42% of the absolute temperature; +162 K with its sign), or 120 K (23%; +40 K) if their carbon can become graphite, against 85 K for guessing their median. Many of the published ones are only upper bounds, and one is disputed. On the old cases, which are no test of the changes, it grew the metal in 19 of the 24 that did (RPBE in 4, and rev-vdW-DF2 in 2 if every adsorbate crowds every other), and wrongly in 3 of the 11 that didn't. It was off by 78 K (16%; +58 K) in 18 lowest reported temperatures of growth, against 47 K for guessing, and by 267 K (50%; +255 K) in 8 of decomposition, or 126 K (24%; +37 K) with graphite, against 86 K. Temperatures outside 50 to 650 °C count as those ends, and without graphite 9 of the 15 precursors didn't decompose below 650 °C. Most of the processes that grew the metal burn the ligands of Ru, Rh or Ir, and none confirms the model's growth from a chloride, or of a silicide or an aluminide.", "Against the tabulated enthalpies of 26 whole reactions of 12 precursors (halides, carbonyls and RuO₄), for each molecule of precursor, the mean absolute error was 1.57 eV (47% of the mean size) in rev-vdW-DF2, 1.59 (47%) in r²SCAN+rVV10, 1.94 (57%) in optB88-vdW and 1.76 (52%) in RPBE. Every one was too far uphill in every method, so the methods' spread doesn't show this error. VASP repeated three of them in all but RPBE, and was a further 0.05 to 0.36 eV uphill (2% to 13% of the error). In rev-vdW-DF2, 93 differences between them of over 0.3 eV (5.1 on average) were 15% off, and 95% had the right sign. So rev-vdW-DF2 missed our pass mark (0.5 eV and 15%). For 3 that burn two precursors' ligands, the mean absolute error was 5.53 eV (8.9% of the mean size) in rev-vdW-DF2, 4.46 (7.1%) in r²SCAN+rVV10, 5.67 (9.1%) in optB88-vdW and 4.88 (7.8%) in RPBE. So rev-vdW-DF2 missed our pass mark (the same).", "Against 15 barriers of small molecules on Ru, Rh, Ir and NiAl, derived from measurements (three are those of functionals that match molecular beams, one of them RPBE), the mean absolute error was 0.41 eV (46% of the mean size) in rev-vdW-DF2, 0.50 (55%) in r²SCAN+rVV10, 0.35 (39%) in optB88-vdW and 0.16 (18%) in RPBE. On average rev-vdW-DF2 put the 7 from the gas 0.56 eV (77%) too low, the 5 splittings on the surface 0.29 eV (31%) too low and the 3 recombinations 0.28 eV (22%) too high. In rev-vdW-DF2, 29 differences between them of over 0.2 eV (0.87 on average) were 58% off, and 86% had the right sign. So rev-vdW-DF2 missed our pass mark (0.2 eV and 25%, with differences under 50% off and 85% right in sign). RPBE met it. Trends between faces are barely tested. No measured case had a halogen, a precursor or a large ligand, or was on Mo or a silicide.", "Against 9 binding energies of H, O and small molecules on Ru, Rh and Ir, derived from measurements, the mean absolute error was 0.33 eV (29% of the mean size) in rev-vdW-DF2, 0.49 (43%) in r²SCAN+rVV10, 0.33 (29%) in optB88-vdW and 0.29 (25%) in RPBE. In rev-vdW-DF2, all of them were too strong. RPBE's error is mostly that of NH₃ and two alkanes, which it binds too weakly or not at all. In rev-vdW-DF2, 7 differences between them of over 0.2 eV (0.61 on average) were 25% off, and 100% had the right sign. So rev-vdW-DF2 missed our pass mark (0.2 eV and 25%, with differences under 50% off and 85% right in sign). Trends between faces are barely tested. No measured case had a halogen, a precursor or a large ligand, or was on Mo or a compound."], "this_network": {"fragments": 53, "steps": {"with a saddle": 68, "with no saddle on their lowest proposed path": 3, "with an estimated top": 3, "dropped, since a fragment of theirs falls apart by itself": 1}, "layers": 11}, "how_steps_are_given": "Each functional's list is the reaction energy and the barrier (electronic, in eV), and log10 of the rate constant per second at 200, 300 and 400 °C. All are for the bare face, and count from reactants that lie apart, so crowding changes them. A rate is the constant times each reactant's coverage, and a landing's is for one site at its dose's pressure. The bonds and the prefactor are rev-vdW-DF2's, and the prefactor goes with the electronic barrier at 300 °C. The lists of fastest steps rank only scissions, chosen transfers and desorption, and not additions or most other reverse steps, which may be faster.", "cycle": {"simulation": "rev-vdW-DF2's at 125 °C", "outcome": "the cycles deposit an excess of the co-reactant's metal, off the film's composition, with solid Al4C3 favoured; the co-reactant by itself, from the clean face, goes on depositing its own metal", "its last cycle's balance for each Ti atom, to two figures, without traces but with side reactions, which an endless supply of gas can make huge": "1000 Al(CH3CH(CH2)CH3)3(g) + TiF4(g) → 0.99 Al3Ti(s) + 1000 Al(s) + 4 Al(CH3CH(CH2)CH3)2F(g) + 14 CH3CH(CH3)CH3(g) + 3000 CH3C(CH2)CH3(g) + 1500 H2(g)", "route": "One closed route along that cycle's net flows, for one unit of Al3Ti. Others run beside it, so its net reaction needn't be the balance.", "net": {"reaction": "7 Al(CH3CH(CH2)CH3)3(g) + TiF4(g) → Al3Ti(s) + 4 Al(CH3CH(CH2)CH3)2F(g) + 13 CH3C(CH2)CH3(g) + 13/2 H2(g)", "electronic energy, and free energy at 200, 300 and 400 °C with each gas at 1 bar, in eV": {"rev-vdW-DF2": [7.46, -5.47, -7.79, -10.1], "r²SCAN+rVV10": [8.62, -4.32, -6.63, -8.95], "optB88-vdW": [7.97, -4.97, -7.28, -9.59], "RPBE": [4.51, -8.42, -10.74, -13.05]}, "agreement": "The functionals agree on the sign at 300 °C, where they differ by up to 4.11 eV, or 51% of its mean size.", "by_other_methods": {"about": "Enthalpy at 298 K, partly from measurement. The gases and the solid's free atoms are in each method, in Gaussians, with rev-vdW-DF2's vibrations. The atoms condense by their elements' measured enthalpies of sublimation (CRC Handbook, 2000), and a compound forms from its elements in rev-vdW-DF2. It has no spin–orbit coupling, whose lowering of a heavy atom would put deposition further downhill. No rate or simulation uses it. Against the tabulated enthalpies of 12 reductions of gaseous halides and oxides by H₂, the mean absolute error was 0.46 eV (20% of the mean size) in ωB97M-V, 0.55 (23%) in ωB97M(2) and 0.35 (15%) in CCSD(T). So ωB97M-V missed our pass mark (0.5 eV and 15%). On the 26 reactions by which the slabs' methods were checked, the mean absolute error was 0.72 eV (21% of the mean size) in ωB97M-V, 0.85 (25%) in ωB97M(2) and 0.32 (9.4%) in CCSD(T). On the 3 that burn ligands, the mean absolute error was 1.68 eV (2.7% of the mean size) in ωB97M-V, 1.68 (2.7%) in ωB97M(2) and 0.32 (2.1%) in CCSD(T) (on the 1 that gave a value). No scored case had Rh or Ir.", "enthalpy_at_25_°C_eV": {"CCSD(T)": 5.94, "ωB97M-V": 6.59, "ωB97M(2)": 6.73}}}, "doses": [{"dose": "TiF4", "sum": "TiF4(g) → TiF4*", "steps": [{"step": "TiF4(g) → TiF4*", "rev-vdW-DF2": [-2.34, 0.0, 3.9, 3.8, 3.8], "r²SCAN+rVV10": [-2.68, 0.0, 3.9, 3.8, 3.8], "optB88-vdW": [-2.48, 0.0, 3.9, 3.8, 3.8], "RPBE": [-1.24, 0.0, 3.9, 3.8, 3.8]}]}, {"dose": "Al(CH3CH(CH2)CH3)3", "sum": "7 Al(CH3CH(CH2)CH3)3(g) + TiF4* → Al3Ti(s) + 4 Al(CH3CH(CH2)CH3)2F(g) + 13 CH3C(CH2)CH3(g) + 13/2 H2(g)", "steps": [{"step": "Al(CH3CH(CH2)CH3)3(g) → Al(CH3CH(CH2)CH3)3*", "times": "7", "rev-vdW-DF2": [-1.11, 0.0, 4.8, 4.7, 4.7], "r²SCAN+rVV10": [-1.15, 0.0, 4.8, 4.7, 4.7], "optB88-vdW": [-1.21, 0.0, 4.8, 4.7, 4.7], "RPBE": [0.59, 0.59, -8.4, -7.1, -6.1]}, {"step": "Al(CH3CH(CH2)CH3)3* → Al(CH3CH(CH2)CH3)2* + CH3CH(CH2)CH3*", "times": "7", "rev-vdW-DF2": [-0.36, 0.05, 12.3, 12.4, 12.4], "r²SCAN+rVV10": [-0.34, 0.06, 12.2, 12.3, 12.3], "optB88-vdW": [-0.33, 0.07, 12.0, 12.2, 12.2], "RPBE": [-0.72, 0.08, 11.9, 12.0, 12.1], "bonds_at_the_saddle": "Al–C 2.59 Å", "log10_prefactor": 12.8}, {"step": "Al(CH3CH(CH2)CH3)2* → Al(CH3CH(CH2)CH3)* + CH3CH(CH2)CH3*", "times": "7", "note": "Its lowest proposed path had no saddle. Any further barrier is the height of a pose on that path over the lowest one.", "rev-vdW-DF2": [-0.01, 0.01, 12.7, 12.7, 12.8], "r²SCAN+rVV10": [0.01, 0.01, 12.9, 13.0, 13.0], "optB88-vdW": [0.02, 0.04, 12.4, 12.5, 12.6], "RPBE": [-0.1, 0.22, 10.4, 10.8, 11.2], "log10_prefactor": 12.8}, {"step": "Al(CH3CH(CH2)CH3)* → Al* + CH3CH(CH2)CH3*", "times": "3", "rev-vdW-DF2": [0.52, 1.08, 1.5, 3.5, 4.8], "r²SCAN+rVV10": [0.63, 1.25, -0.3, 1.9, 3.6], "optB88-vdW": [0.5, 1.1, 1.3, 3.3, 4.7], "RPBE": [0.52, 1.24, -0.2, 2.1, 3.7], "bonds_at_the_saddle": "Al–C 2.61 Å", "log10_prefactor": 13.0}, {"step": "CH3CH(CH2)CH3* → CH3C(CH2)CH3* + H*", "times": "13", "rev-vdW-DF2": [0.34, 1.0, 3.8, 5.4, 6.6], "r²SCAN+rVV10": [0.34, 1.04, 3.3, 5.0, 6.3], "optB88-vdW": [0.37, 0.99, 3.9, 5.5, 6.7], "RPBE": [0.5, 1.07, 3.0, 4.8, 6.0], "bonds_at_the_saddle": "C–H 1.97 Å", "log10_prefactor": 14.2}, {"step": "CH3C(CH2)CH3* → CH3C(CH2)CH3(g)", "times": "13", "rev-vdW-DF2": [0.53, 0.53, 10.8, 11.6, 12.1], "r²SCAN+rVV10": [0.56, 0.56, 10.5, 11.3, 11.9], "optB88-vdW": [0.58, 0.58, 10.3, 11.1, 11.8], "RPBE": [-0.11, 0.0, 13.0, 13.1, 13.1], "log10_prefactor": 16.2}, {"step": "TiF4* → TiF3* + F*", "rev-vdW-DF2": [0.85, 1.02, 2.7, 4.6, 5.9], "r²SCAN+rVV10": [0.8, 1.17, 1.1, 3.3, 4.8], "optB88-vdW": [0.85, 1.03, 2.6, 4.5, 5.9], "RPBE": [0.75, 0.93, 3.6, 5.4, 6.6], "bonds_at_the_saddle": "Ti–F 3.08 Å", "log10_prefactor": 13.6}, {"step": "TiF3* → TiF2* + F*", "rev-vdW-DF2": [0.44, 0.66, 6.2, 7.4, 8.3], "r²SCAN+rVV10": [0.63, 0.77, 5.0, 6.4, 7.4], "optB88-vdW": [0.45, 0.66, 6.2, 7.4, 8.3], "RPBE": [0.4, 0.58, 7.1, 8.1, 8.9], "bonds_at_the_saddle": "Ti–F 3.12 Å", "log10_prefactor": 13.2}, {"step": "TiF2* → TiF* + F*", "rev-vdW-DF2": [0.7, 1.07, 2.4, 4.4, 5.8], "r²SCAN+rVV10": [0.54, 0.98, 3.4, 5.2, 6.5], "optB88-vdW": [0.72, 1.08, 2.3, 4.3, 5.7], "RPBE": [0.44, 0.76, 5.7, 7.2, 8.2], "bonds_at_the_saddle": "Ti–F 3.34 Å", "log10_prefactor": 13.9}, {"step": "TiF* → Ti* + F*", "rev-vdW-DF2": [0.85, 1.05, 1.2, 3.1, 4.5], "r²SCAN+rVV10": [0.92, 1.16, 0.0, 2.1, 3.6], "optB88-vdW": [0.81, 1.01, 1.6, 3.5, 4.8], "RPBE": [1.05, 1.22, -0.7, 1.6, 3.2], "bonds_at_the_saddle": "Ti–F 3.08 Å", "log10_prefactor": 12.3}, {"step": "Al(CH3CH(CH2)CH3)* + F* → Al(CH3CH(CH2)CH3)F*", "times": "4", "rev-vdW-DF2": [-0.44, 0.08, 11.8, 12.0, 12.1], "r²SCAN+rVV10": [-0.47, 0.14, 11.2, 11.5, 11.7], "optB88-vdW": [-0.45, 0.07, 11.9, 12.1, 12.2], "RPBE": [-0.39, 0.13, 11.3, 11.5, 11.7], "bonds_at_the_saddle": "Al–F 2.72 Å", "log10_prefactor": 12.7}, {"step": "Al(CH3CH(CH2)CH3)F* + CH3CH(CH2)CH3* → Al(CH3CH(CH2)CH3)2F*", "times": "4", "rev-vdW-DF2": [0.1, 7.9, 8.5, 8.9], "r²SCAN+rVV10": [0.01, 0.25, 8.7, 9.1, 9.5], "optB88-vdW": [0.09, 7.9, 8.5, 8.9], "RPBE": [0.35, 0.6, 4.9, 6.0, 6.8], "bonds_at_the_saddle": "Al–C 2.31 Å", "log10_prefactor": 11.3}, {"step": "Al(CH3CH(CH2)CH3)2F* → Al(CH3CH(CH2)CH3)2F(g)", "times": "4", "rev-vdW-DF2": [1.59, 1.59, 2.4, 5.2, 7.2], "r²SCAN+rVV10": [1.78, 1.78, 0.3, 3.5, 5.8], "optB88-vdW": [1.64, 1.64, 1.9, 4.8, 6.8], "RPBE": [0.2, 0.2, 13.0, 13.1, 13.1], "log10_prefactor": 19.2}, {"step": "2 H* → H2*", "times": "13/2", "note": "Its top is the highest of several saddles.", "rev-vdW-DF2": [0.25, 0.7, 6.2, 7.6, 8.6], "r²SCAN+rVV10": [0.78, 5.4, 7.0, 8.1], "optB88-vdW": [0.21, 0.68, 6.4, 7.8, 8.8], "RPBE": [-0.02, 0.54, 7.9, 9.1, 9.9], "bonds_at_the_saddle": "H–H 0.78 Å", "log10_prefactor": 13.8}, {"step": "H2* → H2(g)", "times": "13/2", "rev-vdW-DF2": [0.05, 0.05, 11.3, 11.2, 11.1], "r²SCAN+rVV10": [0.05, 0.05, 11.3, 11.2, 11.2], "optB88-vdW": [0.06, 0.06, 11.1, 11.1, 11.0], "RPBE": [-0.01, 0.0, 11.9, 11.8, 11.6], "log10_prefactor": 11.7}, {"step": "Ti* → Ti(s)", "reaction_energy_eV": {"rev-vdW-DF2": -0.8, "r²SCAN+rVV10": -0.58, "optB88-vdW": -0.79, "RPBE": -0.67}}, {"step": "1/3 Ti(s) + Al* → 1/3 Al3Ti(s)", "times": "3", "reaction_energy_eV": {"rev-vdW-DF2": -0.56, "r²SCAN+rVV10": -0.66, "optB88-vdW": -0.54, "RPBE": -0.55}}]}]}, "competing_reactions": {"fastest_steps_of_each_reactant_and_ligand": {"TiF4*": [{"step": "TiF4* + Al* → TiF3* + AlF*", "note": "Its top is the highest of several saddles.", "rev-vdW-DF2": [0.52, 0.89, 3.5, 5.2, 6.3], "r²SCAN+rVV10": [0.44, 0.82, 4.3, 5.9, 6.9], "optB88-vdW": [0.53, 0.89, 3.5, 5.2, 6.4], "RPBE": [0.37, 0.87, 3.7, 5.4, 6.5], "bonds_at_the_saddle": "Ti–F 2.90 Å, F–Al 1.71 Å", "log10_prefactor": 13.0}, {"step": "TiF4* → TiF3* + F*", "values": "as above"}, {"step": "Al(CH3CH(CH2)CH3)2* + TiF4* → Al(CH3CH(CH2)CH3)2F* + TiF3*", "rev-vdW-DF2": [0.49, 1.2, 3.3, 4.8], "r²SCAN+rVV10": [0.36, 1.21, 0.5, 2.7, 4.3], "optB88-vdW": [0.5, 1.12, 1.5, 3.5, 5.0], "RPBE": [0.62, 1.26, -0.1, 2.3, 3.9], "bonds_at_the_saddle": "Ti–F 2.58 Å, Al–F 1.94 Å", "log10_prefactor": 13.3}, {"step": "TiF4* → TiF4(g)", "rev-vdW-DF2": [2.34, 2.34, -6.6, -2.4, 0.5], "r²SCAN+rVV10": [2.68, 2.68, -10.3, -5.5, -2.1], "optB88-vdW": [2.48, 2.48, -8.1, -3.7, -0.6], "RPBE": [1.24, 1.24, 5.1, 7.2, 8.7], "log10_prefactor": 18.1}], "Al(CH3CH(CH2)CH3)3*": [{"step": "Al(CH3CH(CH2)CH3)3* → Al(CH3CH(CH2)CH3)2* + CH3CH(CH2)CH3*", "values": "as above"}, {"step": "Al(CH3CH(CH2)CH3)3* → Al(CH3CH(CH2)CH3)3(g)", "rev-vdW-DF2": [1.11, 1.11, 8.0, 9.9, 11.2], "r²SCAN+rVV10": [1.15, 1.15, 7.6, 9.6, 10.9], "optB88-vdW": [1.21, 1.21, 7.0, 9.1, 10.5], "RPBE": [-0.59, 0.0, 13.0, 13.1, 13.1], "log10_prefactor": 19.7}, {"step": "Al(CH3CH(CH2)CH3)3* + TiF4* → Al(CH3CH(CH2)CH3)3F* + TiF3*", "note": "Its top is the highest of several saddles.", "rev-vdW-DF2": [0.33, -1.2, 1.4, 3.2], "r²SCAN+rVV10": [0.26, 1.48, -1.8, 0.8, 2.7], "optB88-vdW": [0.19, 1.25, 0.6, 2.8, 4.4], "RPBE": [0.09, 1.19, 1.2, 3.3, 4.8], "bonds_at_the_saddle": "Ti–F 4.64 Å, Al–F 1.79 Å", "log10_prefactor": 13.9}], "CH3CH(CH2)CH3*": [{"step": "CH3CH(CH2)CH3* → CH3C(CH2)CH3* + H*", "values": "as above"}]}, "the_precursor_alone": {"about": "One dose and purge of the precursor on the clean face at 400 °C, in rev-vdW-DF2's simulation.", "gases_given_off_less_taken_up_per_nm2": {"TiF3(g)": 15, "TiF4(g)": -13, "AlF(g)": 7.3, "AlF3(g)": 0.24}, "left_on_each_nm2": {}, "one_of_its_routes": "1/6 Al3Ti(s) + TiF4(g) → 7/6 TiF3(g) + 1/2 AlF(g)", "steps": [{"step": "TiF4(g) → TiF4*", "values": "as above"}, {"step": "TiF4* → TiF3* + F*", "values": "as above"}, {"step": "TiF3* → TiF3(g)", "times": "7/6", "rev-vdW-DF2": [2.49, 2.49, -7.6, -3.1, 0.0], "r²SCAN+rVV10": [2.77, 2.77, -10.6, -5.6, -2.1], "optB88-vdW": [2.55, 2.55, -8.2, -3.6, -0.4], "RPBE": [1.56, 1.56, 2.3, 5.0, 6.9], "log10_prefactor": 18.8}, {"step": "1/3 Al3Ti(s) → 1/3 Ti(s) + Al*", "times": "1/2", "reaction_energy_eV": {"rev-vdW-DF2": 0.56, "r²SCAN+rVV10": 0.66, "optB88-vdW": 0.54, "RPBE": 0.55}}, {"step": "Ti(s) → Ti*", "times": "1/6", "reaction_energy_eV": {"rev-vdW-DF2": 0.8, "r²SCAN+rVV10": 0.58, "optB88-vdW": 0.79, "RPBE": 0.67}}, {"step": "Al* + F* → AlF*", "times": "1/2", "rev-vdW-DF2": [-0.33, 0.38, 8.9, 9.6, 10.1], "r²SCAN+rVV10": [-0.36, 0.51, 7.5, 8.5, 9.1], "optB88-vdW": [0.37, 9.0, 9.7, 10.2], "RPBE": [-0.38, 0.36, 9.1, 9.8, 10.2], "bonds_at_the_saddle": "Al–F 2.52 Å", "log10_prefactor": 12.9}, {"step": "AlF* → AlF(g)", "times": "1/2", "rev-vdW-DF2": [1.86, 1.86, -3.6, -0.4, 1.9], "r²SCAN+rVV10": [2.33, 2.33, -8.6, -4.5, -1.6], "optB88-vdW": [1.77, 1.77, -2.7, 0.4, 2.6], "RPBE": [1.65, 1.65, -1.4, 1.5, 3.5], "log10_prefactor": 16.0}, {"step": "Ti* + F* → TiF*", "times": "1/6", "rev-vdW-DF2": [-0.85, 0.2, 10.8, 11.1, 11.4], "r²SCAN+rVV10": [-0.92, 0.25, 10.2, 10.7, 11.0], "optB88-vdW": [-0.81, 0.19, 10.8, 11.2, 11.4], "RPBE": [-1.05, 0.18, 11.0, 11.3, 11.5], "bonds_at_the_saddle": "Ti–F 3.08 Å", "log10_prefactor": 12.9}, {"step": "TiF* + F* → TiF2*", "times": "1/6", "rev-vdW-DF2": [-0.7, 0.38, 8.9, 9.6, 10.1], "r²SCAN+rVV10": [-0.54, 0.44, 8.2, 9.1, 9.6], "optB88-vdW": [-0.72, 0.36, 9.0, 9.7, 10.2], "RPBE": [-0.44, 9.5, 10.1, 10.5], "bonds_at_the_saddle": "Ti–F 3.34 Å", "log10_prefactor": 12.9}, {"step": "TiF2* + F* → TiF3*", "times": "1/6", "rev-vdW-DF2": [-0.44, 0.22, 10.5, 10.9, 11.1], "r²SCAN+rVV10": [-0.63, 0.14, 11.3, 11.6, 11.7], "optB88-vdW": [-0.45, 0.21, 10.5, 10.9, 11.2], "RPBE": [-0.4, 0.18, 10.9, 11.2, 11.5], "bonds_at_the_saddle": "Ti–F 3.12 Å", "log10_prefactor": 12.8}]}, "by_thermodynamics": {"about": "Each reactant's most favourable overall reaction by itself or with the film, whatever its rate, among the calculated solids and this network's gases, by rev-vdW-DF2's free energy at 300 °C.", "TiF4": {"reaction": "10/3 Al3Ti(s) + TiF4(g) → 13/3 TiAl2(s) + 4/3 AlF3(s)", "electronic energy, and free energy at 200, 300 and 400 °C with each gas at 1 bar, in eV": {"rev-vdW-DF2": [-3.39, -2.2, -1.97, -1.75], "r²SCAN+rVV10": [-4.06, -2.87, -2.64, -2.42], "optB88-vdW": [-3.87, -2.68, -2.45, -2.23], "RPBE": [-1.82, -0.63, -0.4, -0.18]}, "agreement": "The functionals agree on the sign at 300 °C, where they differ by up to 2.24 eV, or 120% of its mean size."}, "Al(CH3CH(CH2)CH3)3": {"reaction": "12 Al3Ti(s) + Al(CH3CH(CH2)CH3)3(g) → 12 TiC(s) + 37 Al(s) + 27/2 H2(g)", "electronic energy, and free energy at 200, 300 and 400 °C with each gas at 1 bar, in eV": {"rev-vdW-DF2": [0.99, -9.72, -11.3, -12.9], "r²SCAN+rVV10": [1.78, -8.93, -10.51, -12.11], "optB88-vdW": [0.88, -9.83, -11.41, -13.01], "RPBE": [5.29, -5.42, -7.0, -8.6]}, "agreement": "The functionals agree on the sign at 300 °C, where they differ by up to 4.41 eV, or 44% of its mean size."}}, "decomposition_in_the_gas": {"method": "Single points in Gaussian bases in our DFT code, on PBE0-D3(BJ) structures, for the single steps that a search with the learned potential OrbMol-v2 found likeliest. Saddles have transition-state theory's rates, and bonds that break without one a ceiling, from rejoining at every collision. The rates are for 10 Pa of the vapour in 100 Pa of N2, and are forward ones alone, so less is lost where the products rejoin. Surfaces, chains and routes of several steps aren't counted, and can be far faster. Against 5 measured rates of silanes' and aluminium alkyls' eliminations at high pressure, the rates were off by a mean factor of 18.1 in ωB97M-V, 19.8 in PBE0-D3(BJ) and 86.0 in r²SCAN-D4. As free-energy barriers, in ωB97M-V, 8 differences between them of over 0.2 eV (0.68 on average) were 29% off, and 100% had the right sign. So ωB97M-V missed our pass mark (tenfold, with differences under 50% off and 85% right in sign). No transition metal's rate was checked, nor the slowing at low pressure. These rates aren't in the simulation.", "TiF4": {"fastest_at_400_°C": "TiF4 → TiF3 + F", "log10 of a ceiling on the calculated channels' forward rate per second at 200, 300 and 400 °C": {"ωB97M-V": [-42.3, -32.2, -25.2], "PBE0-D3(BJ)": [-42.5, -32.3, -25.3], "r²SCAN-D4": [-46.8, -35.9, -28.3], "ωB97M(2)": [-43.5, -33.2, -26.0], "CCSD(T)": [-43.4, -33.1, -26.0]}}, "Al(CH3CH(CH2)CH3)3": {"fastest_at_400_°C": "Al(CH3CH(CH2)CH3)3 → AlH(CH3CH(CH2)CH3)2 + CH3C(CH2)CH3", "doubts": ["Some of these results are doubtful; see the notes after them."], "log10 of the calculated channels' forward rate per second at 200, 300 and 400 °C": {"ωB97M-V": [1.4, 3.6, 5.1], "PBE0-D3(BJ)": [2.2, 4.3, 5.7], "r²SCAN-D4": [3.6, 5.4, 6.4], "ωB97M(2)": [1.1, 3.3, 4.9], "CCSD(T)": [1.1, 3.3, 4.9]}, "notes_on_the_results": {"doubts": ["This molecule is one of the check's. At 140 °C and high pressure, ωB97M-V's rate for single molecules is 280 times too fast."]}}}}, "simulated_growth": {"about": "Simulated every 25 °C. Growth is the metal's atoms a nm² in the last cycle, and counts from 0.15. It's unlimited, as in chemical vapour deposition, if it's over 30 or if a dose of the precursor by itself still deposits over a quarter as much after 200 to 1,900 s of it, on the shared steps, which lack any traps or routes that this cycle's add. That deposit may then still be changing, by tenfold or more. What one reactant deposits otherwise is named at about that share, and etching is a net loss of the metal. Such rates assume an endless supply of gas. Self-limited growth needn't be saturated, since the cycle may clear the residues that stop a reactant by itself. A window is where growth is self-limited, the metal's share of the deposit is within 9 at.% of the film's, the precursor doesn't go on depositing with its residues, and no foreign solid is named. One is named only if it's favoured at the end of every dose (in unlimited growth, of the precursor's), among the elements and the incomplete set of compounds, nearly all binary, that were calculated. The face also has to hold over one atom a nm² of each of its foreign elements, even if only in whole ligands, so a solid may be favoured within a window too. Of several, the one that gains most for each of its atoms is named, though another may be more stable. Where the cycles swing, and no solid passes that test in all of them, one that passes it in over half of them is named. Wherever growth passed those tests as self-limited, up to five cycles were also run with the precursor's dose 100 times as long, and likewise with that of any co-reactant with Al or Zn. The precursor's part of a deposit is its metal, and that co-reactant's is all the rest. Unless that part was then under 4.5 atoms a nm², or under 7.5 times the usual growth, whole runs followed with the dose 10 and 100 times as long, and one that swings gives its mean. A rise from one length to the next is steep if each usual dose's length adds over 0.15 atoms a nm², and over a quarter of the usual growth. Growth doesn't count as self-limited where that part passes 45 atoms a nm² (80 for the precursor on a metal, with a co-reactant of Si or B, or with one of Al or Zn where the precursor alone deposits under 0.15) with or after a steep rise, even if it then levels off. Where the hundredfold dose gave under 45, but over 13.5 and over 22.5 times the usual growth, a dose 1,000 times as long was run too, which counts only if its own rise is steep. All those runs start from the clean face, which a longer dose can poison sooner, so a rise can be missed. The amounts are given up to 400 °C, and not for the further runs. All four functionals put every checked deposition from a halide, a carbonyl or RuO4 too far uphill, by about half of its enthalpy's mean size, so a lack of growth, or etching, may be false even where they agree.", "doubt": "AlF or AlF3 or TiF3 leaves as fast as its vapour pressure in the model allows at 275 to 450 °C in rev-vdW-DF2; 375 to 625 °C in r²SCAN+rVV10; 275 to 450 °C in optB88-vdW; 150 °C in RPBE. That rate is an upper bound, and the pressure can be several powers of ten off, so any etching, onset or end of growth there is unsure. Up to 400 °C the film is etched as TiF3 in only some functionals (250 to 400 °C in RPBE), so that may be their error. At 250 °C that gas's vapour pressure is about 1e-7 Pa in rev-vdW-DF2, 1e-10 Pa in r²SCAN+rVV10, 1e-9 Pa in optB88-vdW and 1e1 Pa in RPBE. In rev-vdW-DF2 at 225 to 400 °C a dose converts or removes nearly all of the main solid in the one layer within reach, so with a deeper reach it might go on.", "rev-vdW-DF2": {"outcomes": {"50 °C": "no growth of Al3Ti, with solid TiH2 favoured", "75 °C": "no growth of Al3Ti", "100 °C": "the cycles deposit an excess of the co-reactant's metal; the co-reactant by itself, from the clean face, goes on depositing its own metal", "125 to 150 °C": "the cycles deposit an excess of the co-reactant's metal, off the film's composition, with solid Al4C3 favoured; the co-reactant by itself, from the clean face, goes on depositing its own metal", "175 °C": "the cycles deposit an excess of the co-reactant's metal, off the film's composition, with solid AlF3 favoured; the co-reactant by itself, from the clean face, goes on depositing its own metal", "200 °C": "the cycles deposit an excess of the co-reactant's metal, off the film's composition, with solid TiC favoured; the co-reactant by itself, from the clean face, goes on depositing its own metal", "225 to 400 °C": "the cycles deposit an excess of the co-reactant's metal, off the film's composition; a dose converts or removes nearly all of the main solid within reach, so the amounts may depend on that assumed depth; the co-reactant by itself, from the clean face, goes on depositing its own metal", "425 to 650 °C": "the cycles deposit an excess of the co-reactant's metal; a dose converts or removes nearly all of the main solid within reach, so the amounts may depend on that assumed depth; the co-reactant by itself, from the clean face, goes on depositing its own metal"}, "°C": [100, 150, 200, 250, 300, 350, 400], "Ti in a cycle": [0.14, 1.2, 6.1, 6.7, 5.4, 4.0, 1.8], "Al in a cycle": [31, 1200, 6600, 5700, 18000, 48000, 100000], "Ti from the precursor alone": [0, 0, 0, 0, -0.12, "etches all within reach", "etches all within reach"], "atoms from Al(CH3CH(CH2)CH3)3 alone, in one dose after a long exposure of the clean face": [1.0, 46, 700, 4500, 18000, 48000, 100000], "at_75_°C_where_the_cycles_give_no_growth": {"left_on_each_nm2": {"Al*": 7.0, "Al(CH3CH(CH2)CH3)*": 3.1, "TiF*": 1.6, "TiF2*": 1.5}, "most_limiting_step": "TiF* → Ti* + F*, in the dose and purge of Al(CH3CH(CH2)CH3)3. Its barrier on the bare face is 1.05 eV. Made ten times faster both ways, it raises the growth a few cycles later from 0.067 to 0.14, the most of 21 tried that pile up no residue. Over the last 20 of 200 more cycles the mean growth is 0.14 with that haste, and 0.067 without. It makes a bare adatom, which real growth may not need."}}, "r²SCAN+rVV10": {"outcomes": {"50 to 75 °C": "no growth of Al3Ti, with solid AlF3 favoured", "100 °C": "no growth of Al3Ti, with solid TiH2 favoured", "125 °C": "growth, off the film's composition, with solid AlF3 favoured; the deposit rises steeply with a longer dose of Al(CH3CH(CH2)CH3)3, to several layers", "150 to 250 °C": "the cycles deposit an excess of the co-reactant's metal, off the film's composition, with solid AlF3 favoured; the co-reactant by itself, from the clean face, goes on depositing its own metal", "275 to 450 °C": "the cycles deposit an excess of the co-reactant's metal, off the film's composition; a dose converts or removes nearly all of the main solid within reach, so the amounts may depend on that assumed depth; the co-reactant by itself, from the clean face, goes on depositing its own metal", "475 °C": "the cycles deposit an excess of the co-reactant's metal, off the film's composition, with solid AlF3 favoured; the co-reactant by itself, from the clean face, goes on depositing its own metal", "500 to 525 °C": "the cycles deposit an excess of the co-reactant's metal, off the film's composition; a dose converts or removes nearly all of the main solid within reach, so the amounts may depend on that assumed depth; the co-reactant by itself, from the clean face, goes on depositing its own metal", "550 to 650 °C": "the cycles deposit an excess of the co-reactant's metal; a dose converts or removes nearly all of the main solid within reach, so the amounts may depend on that assumed depth; the co-reactant by itself, from the clean face, goes on depositing its own metal"}, "°C": [100, 150, 200, 250, 300, 350, 400], "Ti in a cycle": [0.045, 0.71, 3.3, 6.2, 6.9, 6.6, 5.3], "Al in a cycle": [0.04, 37, 1200, 10000, 6200, 9800, 23000], "Ti from the precursor alone": [0, 0, 0, 0, -0.13, 0, 0], "atoms from Al(CH3CH(CH2)CH3)3 alone, in one dose after a long exposure of the clean face": [0, 0.48, 16, 250, 2000, 9600, 27000], "atoms a nm² in a cycle with longer doses of Al(CH3CH(CH2)CH3)3": {"125 °C": {"times as long": [1, 10, 100], "Ti": [0.29, 0.58, 0.9], "Al": [2.9, 47, 680]}}, "still_changing_in_the_last_cycle": "75 °C", "where_the_layer_swings_from_cycle_to_cycle_so_that_the_last_ones'_mean_is_given": "475 °C", "at_100_°C_where_the_cycles_give_no_growth": {"left_on_each_nm2": {"TiF*": 4.5, "Al(CH3CH(CH2)CH3)*": 3.2, "TiF4*": 0.49}}}, "optB88-vdW": {"outcomes": {"50 °C": "no growth of Al3Ti, with solid TiH2 favoured", "75 °C": "no growth of Al3Ti", "100 to 175 °C": "the cycles deposit an excess of the co-reactant's metal, off the film's composition, with solid Al4C3 favoured; the co-reactant by itself, from the clean face, goes on depositing its own metal", "200 to 400 °C": "the cycles deposit an excess of the co-reactant's metal, off the film's composition; a dose converts or removes nearly all of the main solid within reach, so the amounts may depend on that assumed depth; the co-reactant by itself, from the clean face, goes on depositing its own metal", "425 to 650 °C": "the cycles deposit an excess of the co-reactant's metal; a dose converts or removes nearly all of the main solid within reach, so the amounts may depend on that assumed depth; the co-reactant by itself, from the clean face, goes on depositing its own metal"}, "°C": [100, 150, 200, 250, 300, 350, 400], "Ti in a cycle": [0.26, 2.5, 7.1, 6.8, 6.6, 6.8, 3.8], "Al in a cycle": [36, 1300, 4000, 5700, 23000, 70000, 150000], "Ti from the precursor alone": [0, 0, 0, 0.0051, -0.073, "etches all within reach", "etches all within reach"], "atoms from Al(CH3CH(CH2)CH3)3 alone, in one dose after a long exposure of the clean face": [0.57, 28, 570, 5000, 23000, 70000, 150000], "at_75_°C_where_the_cycles_give_no_growth": {"left_on_each_nm2": {"Al*": 13, "Al(CH3CH(CH2)CH3)*": 3.2, "TiF2*": 1.8, "TiF4*": 1.5}, "most_limiting_step": "TiF* → Ti* + F*, in the dose and purge of Al(CH3CH(CH2)CH3)3. Its barrier on the bare face is 1.01 eV. Made ten times faster both ways, it raises the growth a few cycles later from 0.13 to 0.22, the most of 17 tried that pile up no residue. Over the last 20 of 200 more cycles the mean growth is 0.22 with that haste, and 0.13 without. It makes a bare adatom, which real growth may not need."}}, "RPBE": {"outcomes": {"50 to 225 °C": "no growth of Al3Ti", "250 to 300 °C": "etching", "325 to 650 °C": "etching; a dose converts or removes nearly all of the main solid within reach, so the amounts may depend on that assumed depth"}, "°C": [100, 150, 200, 250, 300, 350, 400], "Ti in a cycle": [0, 0, -0.0091, -0.19, -1.2, -3.8, -3.8], "Al in a cycle": [0, -0.026, -0.094, -0.56, -3.7, -11, -11], "Ti from the precursor alone": [0, 0, -0.038, "etches all within reach", "etches all within reach", "etches all within reach", "etches all within reach"], "where_the_film_loses_almost_only_Al,_which_can't_last": "125 to 200 °C", "at_225_°C_where_the_cycles_give_no_growth": {"left_on_each_nm2": {}}}, "rev-vdW-DF2, if every adsorbate crowds every other": {"50 to 125 °C": "no growth of Al3Ti, with solid AlF3 favoured", "150 °C": "the cycles deposit an excess of the co-reactant's metal, with solid AlF3 favoured; the co-reactant by itself, from the clean face, goes on depositing its own metal", "175 °C": "the cycles deposit an excess of the co-reactant's metal, off the film's composition, with solid AlF3 favoured; the co-reactant by itself, from the clean face, goes on depositing its own metal", "200 to 350 °C": "the cycles deposit an excess of the co-reactant's metal, off the film's composition; the co-reactant by itself, from the clean face, goes on depositing its own metal", "375 to 400 °C": "the cycles deposit an excess of the co-reactant's metal, off the film's composition; a dose converts or removes nearly all of the main solid within reach, so the amounts may depend on that assumed depth; the co-reactant by itself, from the clean face, goes on depositing its own metal", "425 °C": "the cycles deposit an excess of the co-reactant's metal; a dose converts or removes nearly all of the main solid within reach, so the amounts may depend on that assumed depth; the co-reactant by itself, from the clean face, goes on depositing its own metal", "450 °C": "the cycles deposit an excess of the co-reactant's metal; the co-reactant by itself, from the clean face, goes on depositing its own metal", "475 to 500 °C": "the cycles deposit an excess of the co-reactant's metal; a dose converts or removes nearly all of the main solid within reach, so the amounts may depend on that assumed depth; the co-reactant by itself, from the clean face, goes on depositing its own metal", "525 to 650 °C": "etching; a dose converts or removes nearly all of the main solid within reach, so the amounts may depend on that assumed depth; the co-reactant by itself, from the clean face, goes on depositing its own metal"}, "rev-vdW-DF2, if a metal atom can join or leave the film with one halogen, as at a kink": {"50 °C": "no growth of Al3Ti, with solid TiH2 favoured", "75 °C": "growth, off the film's composition; the deposit rises steeply with a longer dose of Al(CH3CH(CH2)CH3)3, to several layers", "100 to 125 °C": "the cycles deposit an excess of the co-reactant's metal, off the film's composition, with solid AlF3 favoured; the co-reactant by itself, from the clean face, goes on depositing its own metal", "150 °C": "the cycles deposit an excess of the co-reactant's metal, off the film's composition, with solid TiC favoured; the co-reactant by itself, from the clean face, goes on depositing its own metal", "175 °C": "the cycles deposit an excess of the co-reactant's metal, off the film's composition, with solid TiC favoured; a dose converts or removes nearly all of the main solid within reach, so the amounts may depend on that assumed depth; the co-reactant by itself, from the clean face, goes on depositing its own metal", "200 to 400 °C": "the cycles deposit an excess of the co-reactant's metal, off the film's composition; a dose converts or removes nearly all of the main solid within reach, so the amounts may depend on that assumed depth; the co-reactant by itself, from the clean face, goes on depositing its own metal", "425 to 450 °C": "the cycles deposit an excess of the co-reactant's metal; the co-reactant by itself, from the clean face, goes on depositing its own metal", "475 to 650 °C": "the cycles deposit an excess of the co-reactant's metal; a dose converts or removes nearly all of the main solid within reach, so the amounts may depend on that assumed depth; the co-reactant by itself, from the clean face, goes on depositing its own metal"}}, "one_simulated_cycle": {"about": "Cycle 42 of rev-vdW-DF2's simulation at 125 °C, on each nm². Only the largest amounts are given.", "doses": [{"dose": "TiF4", "gases_given_off_less_taken_up": {"TiF4(g)": -0.26}, "left_after_its_purge": {"Al*": 7.6, "TiF4*": 3.5, "Al(CH3CH(CH2)CH3)*": 1.6, "AlF*": 0.16, "TiF2*": 0.14, "Al(CH3CH(CH2)CH3)F*": 0.14}, "change_in_solids": {"Al(s)": -0.62, "Al3Ti(s)": 0.15}}, {"dose": "Al(CH3CH(CH2)CH3)3", "gases_given_off_less_taken_up": {"CH3C(CH2)CH3(g)": 790, "H2(g)": 390, "Al(CH3CH(CH2)CH3)3(g)": -260, "CH3CH(CH3)CH3(g)": 3.7, "Al(CH3CH(CH2)CH3)2F(g)": 1.1}, "left_after_its_purge": {"Al*": 7.6, "TiF4*": 3.3, "Al(CH3CH(CH2)CH3)*": 1.7, "TiF2*": 0.22}, "change_in_solids": {"Al(s)": 260, "Al3Ti(s)": 0.11}}]}, "simulated_window_up_to_400_°C": {"rev-vdW-DF2": "none", "r²SCAN+rVV10": "none", "optB88-vdW": "none", "RPBE": "none", "agreement": "No functional has one.", "rev-vdW-DF2, if every adsorbate crowds every other": "none", "rev-vdW-DF2, if a metal atom can join or leave the film with one halogen, as at a kink": "none"}}